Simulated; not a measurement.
{"formula": "TlCaNdCl6", "space_group": "P-31c", "property": "effective masses", "method": {"name": "r²SCAN+rVV10 without spin–orbit coupling or phonons, as the bare bands' conductivity masses, averaged over each edge's carriers at 300 K", "program": "Our DFT code and BoltzTraP2 26.3.1", "known_error": "Without spin–orbit coupling, masses in compounds of Tl, Pb, Bi, Po or At can be far off, and in our tests on two lead chalcogenides were about four times the measured ones or more."}, "notes": ["A carrier's mass is the harmonic mean over directions.", "The distance to the next band is the least at one k-point, among the states within 0.1 eV of the edge.", "Spin–orbit coupling on its heavy atoms can change the masses markedly.", "Real 4f levels, which are left out, can lie within the gap, and then take the place of a band edge.", "The remaining notes are on the crystal's structure and ground state.", "Nd is calculated as trivalent, with its 4f electrons held in the core, so their moment and levels are left out. Its PAW file is pslibrary's, regenerated with an added f projector that was set by agreement with VASP.", "The gap in r²SCAN+rVV10 is usually too narrow, but the 4f levels that are left out, above all Pr's and Tb's, can really lie inside a wide gap, and make the real one narrower still.", "With spin–orbit coupling a gap in r²SCAN+rVV10 is usually too narrow, so it needn't be nearer the real one than the gap without.", "The ground state's values with spin–orbit coupling are our DFT code's without it, plus the changes that VASP finds in r²SCAN, since our DFT code can't add it with our PAW files that hold 4f electrons in the core."], "caution": "The crystal's structure or ground state is in some doubt; see the notes after the results.", "values": {"electron_mass_mₑ": 2.5, "electron_masses_by_direction_mₑ": {"in the ab plane": 2.6, "along c": 2.4}, "electron_density_of_states_mass_mₑ": 5.9, "effective_density_of_conduction_states_at_300_K_per_cm3": 3.6e+20, "conduction_bottom_at": "M", "distance_to_the_next_conduction_band_eV": 0.0, "hole_mass_mₑ": 1.0, "hole_masses_by_direction_mₑ": {"in the ab plane": 1.0, "along c": 0.99}, "hole_density_of_states_mass_mₑ": 0.95, "effective_density_of_valence_states_at_300_K_per_cm3": 2.3e+19, "valence_top_at": "Γ", "distance_to_the_next_valence_band_eV": 0.31}, "structure": {"cell": {"a": 7.187, "c": 12.908}, "sites": [["Tl", "2b", 0, 0, 0], ["Ca", "2c", "1/3", "2/3", 0.25], ["Nd", "2d", "2/3", "1/3", 0.25], ["Cl", "12i", -0.0017, 0.3725, 0.6312]], "relaxed_in": "r²SCAN+rVV10", "starting_structure": "a calculated one from the Alexandria database"}, "ground_state": {"method": "r²SCAN+rVV10", "program": "our DFT code", "energy_above_hull_meV_per_atom": 72, "magnetic_order_without_4f_moments": "none"}, "notes_on_the_results": {"notes": ["The remaining notes are on the crystal's structure and ground state.", "The ground state's band edges weren't searched for again with spin–orbit coupling, so its gap with that may be too wide."]}, "run_times": {"this_property": ["Our DFT code, r²SCAN+rVV10 single point with band energies, 6 runs (18 atoms, 32 k-points): from 14 s (bands at 24 k-points) to 60 s (bands at 320 k-points) on 16 vCPUs (Intel Xeon), summing to 3.3 min.", "BoltzTraP2, band interpolation and Boltzmann transport (18 atoms, 8 bands, 195 irreducible k-points): 12 s on 4 vCPUs (Intel Xeon).", "Together these used 54 vCPU-minutes."]}}